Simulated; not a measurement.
{"formula": "K3Mn2O8", "space_group": "R-3m", "property": "Bader charges", "method": {"name": "r²SCAN+U (U = 1.7 eV on Mn), with Bader's analysis of the density", "program": "our DFT code", "known_error": "In our tests on over 100 crystals, our DFT code's and VASP's mean charges of an element differed by 0.01 e in the median, and by about 0.3 e at most, in perchlorates, where our DFT code's match a calculation with all the electrons."}, "notes": ["A Bader charge is not an oxidation state: in a salt it's usually smaller, and in an alloy it also counts how the atoms share the space.", "Our own script averages the atoms' charges, and gives any maximum of the density on a bond between two like atoms of a non-metal or metalloid to those atoms.", "Electrons between the atoms, as in an electride, count as an atom's unless the density has a maximum there.", "The remaining notes are on the crystal's structure and ground state.", "r²SCAN+U can choose the wrong magnetic order, or give one to a crystal that really has none."], "caution": "The crystal's structure or ground state is in some doubt; see the notes after the results.", "structure": {"cell": {"a": 5.724, "c": 21.168}, "sites": [["K", "3a", 0, 0, 0], ["K", "6c", 0, 0, 0.2036], ["Mn", "6c", 0, 0, 0.4077], ["O", "6c", 0, 0, 0.3316], ["O", "18h", 0.1536, 0.8464, 0.5663]], "relaxed_in": "r²SCAN+U (U = 1.7 eV on Mn)", "starting_structure": "a calculated one from the Materials Project"}, "values": {"mean_charges_e": {"K": 0.89, "Mn": 2.04, "O": -0.84}, "mean_basin_volumes_Å3": {"K": 18.4, "Mn": 7.1, "O": 16.3}}, "ground_state": {"method": "r²SCAN+U", "program": "our DFT code", "energy_above_hull_meV_per_atom": 41, "magnetic_order": "ferromagnetic", "kind_of_order_is_decided_in_this_method": false}, "notes_on_the_results": {"notes": ["The remaining notes are on the crystal's structure and ground state.", "The magnetic order is undecided, since the lowest states are too close to rank with confidence.", "In its magnetic order, a distortion strains the crystal by up to 0.2%, which is averaged out in the structure that is given.", "The crystal comes out as a metal with its U, which suits insulators: a U favours moments, and an order of charges or orbitals that would open a gap can be missed."]}, "run_times": {"this_property": ["Our DFT code, r²SCAN+U single point with Bader charges (13 atoms, 480 k-points, spin-polarised): 55 s on 16 vCPUs (AMD EPYC)."]}}